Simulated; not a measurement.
{"formula": "BaCa2Se3", "space_group": "P-3m1", "property": "relaxed structure and formation energy", "method": {"name": "r²SCAN+rVV10", "program": "dft", "known_error": "On compounds with a large volume per atom in our tests, it missed measured formation enthalpies by 0.06 eV per atom and volumes by 1.7% on average. Its competing phases and elements may have used any of our builds. Put on one zero, their energies agreed within 0.13 meV per atom in nine of ten, but about one magnetic run in fifty ended in another state."}, "notes": ["A learned potential took the relaxation's first steps, and DFT finished it. No distortion of lower symmetry was looked for, except any that an order of spins or orbitals brings, so the crystal may be unstable against one.", "The hull is built from a list of measured and predicted phases of these elements, in the same method. Most of those were relaxed by a learned potential and then loosely by DFT, which in a few left the potential's cell as it was.", "A label such as Se1 counts that element's sites, in the structure's order.", "The formation energy is relative to bcc Ba, fcc Ca and trigonal Se.", "Our list of phases has no other structure of this formula, so none was compared.", "The gap in r²SCAN+rVV10 is typically 20 to 30% too narrow, by our tests."], "structure": {"cell": {"a": 4.334, "c": 10.692}, "sites": [["Ba", "1a", 0, 0, 0], ["Ca", "2d", "1/3", "2/3", 0.3449], ["Se", "1b", 0, 0, 0.5], ["Se", "2d", "1/3", "2/3", 0.8091]], "relaxed_in": "r²SCAN+rVV10", "before_relaxation": {"source": "a calculated one from the Open Quantum Materials Database", "space_group": "P-3m1", "cell": {"a": 4.364, "c": 10.73}, "sites": [["Ba", "1a", 0, 0, 0], ["Ca", "2d", "1/3", "2/3", 0.3451], ["Se", "1b", 0, 0, 0.5], ["Se", "2d", "1/3", "2/3", 0.8079]]}}, "values": {"formation_energy_eV_per_atom": -2.319, "energy_above_hull_meV_per_atom": 37, "cohesive_energy_eV_per_atom": 4.78, "band_gap_eV": 2.18, "gap_is_direct": false, "least_direct_gap_eV": 2.84, "density_g_per_cm3": 4.34, "volume_Å3_per_atom": 28.98, "magnetic_order": "none", "dimensions_of_bonding": 3, "is_polar": false, "nearest_neighbours_Å": {"Ca–Se": 3.0, "Ba–Se": 3.23}, "neighbours": {"Ba": "6 Se at 3.23 Å [BaSe₆ octahedron, angles 84 to 96°]", "Ca": "6 Se at 3.00 Å [CaSe₆ octahedron]", "Se1": "6 Ca at 3.00 Å", "Se2": "3 Ca at 3.00 Å and 3 Ba at 3.23 Å"}, "lowest_mixture_of_other_formulas": [{"formula": "CaSe", "space_group": "Fm-3m", "share_of_atoms": 0.667, "formation_energy_eV_per_atom": -2.337, "structure_is_from": "the Materials Project"}, {"formula": "BaSe", "space_group": "Fm-3m", "share_of_atoms": 0.333, "formation_energy_eV_per_atom": -2.395, "structure_is_from": "the Materials Project"}], "energy_above_that_mixture_meV_per_atom": 37}, "notes_on_the_results": {"notes": ["Through its 6 Se, Ba shares edges with 6 Ba and 6 Ca, and corners with 6 Ca. Through its 6 Se, Ca shares edges with 3 Ba and 9 Ca, and corners with 3 Ba and 3 Ca (Ca–Se–Ca 180°).", "No moments survive from a start with parallel spins.", "The band gap is indirect, from Γ to M. The least direct gap lies at M."]}, "run_times": {"relaxation_and_ground_state": ["The learned potential PET-MAD, first guess at the structure, which DFT may not use (6 atoms): 13 s on 4 vCPUs (AMD EPYC).", "r²SCAN+rVV10 single point, 2 runs (6 atoms): 8 s (81 k-points, spin-polarised) and 10 s (243 k-points) on 4 vCPUs (AMD EPYC).", "r²SCAN+rVV10 relaxation (6 atoms, 81 k-points, 5 steps): 10 s on 4 vCPUs (AMD EPYC).", "r²SCAN+rVV10 single point with band energies, 2 runs (6 atoms, 81 k-points): 6 s (bands at 11 k-points) and 10 s (bands at 58 k-points) on 4 vCPUs (AMD EPYC).", "Together these used 3.8 vCPU-minutes."]}}